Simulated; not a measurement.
{"formula": "TiNb2Si2", "space_group": "P4/mbm", "property": "orbital make-up of the electronic states", "method": {"name": "r²SCAN, with Löwdin's projections of the states", "program": "our DFT code", "known_error": "In our tests on 61 crystals, our DFT code and VASP agreed within 0.05 eV on a centre and 1 point on a share nine times in ten, but another choice of orbitals often changes a share by 10 to 60% of itself, and typically moves a centre by 0.1 eV, or by 0.3 for an early metal's d and 0.7 for a metal's p."}, "notes": ["Our DFT code projects the states on free atoms' orbitals, made orthogonal by Löwdin's method, and our own script averages over energy, so counts and shares are approximate.", "A shell's centre is the mean energy of the middle 80% of its filled states, over all its element's atoms, and its marks are the means around their 10% and 90% points. Its count includes its share of the bonds, so a formally empty shell has one too.", "Energies are from the Fermi level, and states are counted down to −17 eV. A shell may have gaps between its marks, so its centre is a mean and needn't be a level. Weight in a distant band can pull a mark far out, and the centre too.", "Densities of states are of both spins, and are converged to about 5%, except beside narrow peaks and in dips. Those at the Fermi level are averaged over about 0.1 eV, so beside a steep edge they take in its tail.", "The rest of the states lies in shells that aren't named, such as most elements' outer s, or in no orbital, as between the atoms. Most metals' empty p shells aren't projected on, so their neighbours' counts and shares take in part of that weight."], "structure": {"cell": {"a": 6.664, "c": 3.497}, "sites": [["Ti", "2a", 0, 0, 0], ["Nb", "4h", 0.1723, 0.6723, 0.5], ["Si", "4g", 0.3729, 0.8729, 0]], "relaxed_in": "r²SCAN", "starting_structure": "a calculated one from the Open Quantum Materials Database"}, "values": {"filled_shells": {"Ti 3d": {"electrons_per_atom": 2.8, "centre_eV": -1.88, "lower_mark_eV": -4.7, "upper_mark_eV": -0.6}, "Nb 4d": {"electrons_per_atom": 4.5, "centre_eV": -2.66, "lower_mark_eV": -6.3, "upper_mark_eV": -0.9}, "Si 3p": {"electrons_per_atom": 2.8, "centre_eV": -3.98, "lower_mark_eV": -6.9, "upper_mark_eV": -2.1}}, "states_at_the_fermi_level_per_eV_per_atom": 0.24, "mean_states_per_eV_per_atom_in_ranges_from_the_fermi_level": {"−1.5 to 0 eV": 0.56, "−0.3 to 0 eV": 0.22, "0 to 0.3 eV": 0.3, "0 to 1.5 eV": 0.64}, "shares_at_the_fermi_level_percent": {"Nb 4d": 48, "Ti 3d": 39, "Si 3p": 8, "the rest": 5}, "states_at_the_fermi_level_per_eV_per_atom_of_its_element": {"Ti 3d": 0.47, "Nb 4d": 0.29, "Si 3p": 0.047}}, "ground_state": {"method": "r²SCAN", "program": "our DFT code", "energy_above_hull_meV_per_atom": 0, "magnetic_order": "none"}, "notes_on_the_results": {"notes": ["Within 1.5 eV of the Fermi level the density of states, per eV and atom and averaged over about 0.1 eV, is highest (1.23) at −1.05 eV. It stays above half of that from −1.43 to −0.83 eV. Within 1.5 eV of the Fermi level it is lowest (0.22) at −0.15 eV."]}, "run_times": {"this_property": ["Our DFT code, r²SCAN single point with density of states (10 atoms, 360 k-points, 1,900-point k-mesh for the density of states): 18 s on 16 vCPUs (AMD EPYC)."]}}